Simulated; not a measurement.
{"formula": "C12H14N10O", "space_group": "P-1", "property": "band gap", "method": {"name": "HSE06, without phonons or spin–orbit coupling, but for the values that name the coupling", "program": "dft", "known_error": "In our tests on crystals of molecules or rare-gas atoms, HSE06's gap was 2 to 4.6 eV narrower than our G₀W₀'s and 3.8 narrower than one measured band gap, though 0.3 above one edge of absorption."}, "notes": ["HSE06's band edges were sought on its k-mesh, at points where the ground state's bands lie at or near their edges, and where its own levels pointed to a narrower gap. So a place that symmetry doesn't fix is usually taken from those bands, and is only rough.", "Coordinates of k are in the reciprocal axes of the conventional cell."], "values": {"band_gap_eV": 4.15, "gap_type": "indirect, but nearly direct", "valence_top_at": "zone-boundary point k = (0, 0.5, 0)", "conduction_bottom_at": "near k = (0.15, −0.49, 0.32)", "least_direct_gap_eV": 4.17, "least_direct_gap_at": "zone-boundary point k = (0, 0.5, −0.5)", "band_gap_with_spin_orbit_eV": 4.15}, "structure": {"cell": {"a": 8.061, "b": 9.581, "c": 10.02, "alpha": 109.6, "beta": 95.26, "gamma": 107.19}, "sites": [["C", "2i", 0.0157, 0.3399, 0.25], ["C", "2i", 0.1463, 0.3658, 0.0647], ["C", "2i", 0.1781, 0.1879, 0.159], ["C", "2i", 0.2345, 0.143, 0.6534], ["C", "2i", 0.2545, 0.0653, 0.1603], ["C", "2i", 0.2765, 0.9683, 0.0287], ["C", "2i", 0.295, 0.1362, 0.4354], ["C", "2i", 0.2989, 0.038, 0.2861], ["C", "2i", 0.3377, 0.8454, 0.0196], ["C", "2i", 0.362, 0.9144, 0.2753], ["C", "2i", 0.3882, 0.3687, 0.6276], ["C", "2i", 0.3813, 0.8181, 0.1434], ["H", "2i", 0.0802, 0.9548, 0.6955], ["H", "2i", 0.0988, 0.6672, 0.5783], ["H", "2i", 0.0951, 0.6723, 0.3277], ["H", "2i", 0.1179, 0.8395, 0.4412], ["H", "2i", 0.1259, 0.53, 0.6495], ["H", "2i", 0.1135, 0.5009, 0.9501], ["H", "2i", 0.1788, 0.1332, 0.8441], ["H", "2i", 0.2436, 0.3872, 0.8879], ["H", "2i", 0.2442, 0.9893, 0.9319], ["H", "2i", 0.3522, 0.7724, 0.9153], ["H", "2i", 0.3992, 0.8961, 0.3732], ["H", "2i", 0.432, 0.7241, 0.1383], ["H", "2i", 0.4924, 0.5821, 0.792], ["H", "2i", 0.4785, 0.4129, 0.3778], ["O", "2i", 0.068, 0.7249, 0.4193], ["N", "2i", 0.0512, 0.4182, 0.161], ["N", "2i", 0.0774, 0.2239, 0.2535], ["N", "2i", 0.0912, 0.6254, 0.6598], ["N", "2i", 0.1605, 0.0701, 0.7362], ["N", "2i", 0.1797, 0.4313, 0.9671], ["N", "2i", 0.2143, 0.251, 0.0598], ["N", "2i", 0.2175, 0.0555, 0.5118], ["N", "2i", 0.3241, 0.2988, 0.7165], ["N", "2i", 0.3802, 0.2915, 0.4853], ["N", "2i", 0.4655, 0.526, 0.6834]], "relaxed_in": "r²SCAN+rVV10", "starting_structure": "a measured one from the Crystallography Open Database"}, "ground_state": {"method": "r²SCAN+rVV10", "program": "dft", "energy_above_hull_meV_per_atom": 96, "band_gap_eV": 3.28, "magnetic_order": "none"}, "notes_on_the_results": {"notes": ["At their nearest, the two edges' k-points lie 0.28 Å⁻¹ apart.", "Spin–orbit coupling doesn't change the gap in r²SCAN on this structure, and so is taken not to change HSE06's."]}, "run_times": {"this_property": ["HSE06 single point with band energies (74 atoms, 8 k-points, bands at 5 k-points): 42 s on 32 vCPUs (Intel Xeon).", "r²SCAN single point, 2 runs (74 atoms): 21 s (18 k-points) and 43 s (60 k-points) on 16 vCPUs (Intel Xeon).", "r²SCAN single point with band energies, 2 runs (74 atoms, 18 k-points): 17 s (bands at 69 k-points) and 26 s (bands at 22 k-points) on 16 vCPUs.", "r²SCAN+SOC single point with band energies (74 atoms, 18 k-points, with a search for the band edges over many further k-points): 42 s on 16 vCPUs (Intel Xeon).", "Together these used 62 vCPU-minutes.", "Of these, the runs added for a study of the band edges with spin–orbit coupling (methods run: r²SCAN, r²SCAN+SOC) used 40 vCPU-minutes.", "A calculation may also rest on runs that weren't added for it."]}}